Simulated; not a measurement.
{"formula": "Nd2NiO4", "space_group": "I4/mmm", "property": "electric field gradients and quadrupole couplings", "method": {"name": "r²SCAN+U (U = 2.4 eV on Ni)", "program": "our DFT code", "known_error": "In our tests on 74 crystals, none a known magnet or with a U, 83 quadrupole couplings lay typically 10% from the measured ones, but small ones can be far off, and in four salts with nearly degenerate d orbitals Fe's Mössbauer splittings were mostly 1.6 to 3 times too large."}, "notes": ["The gradients are for atoms at rest. Vzz is the tensor's principal value of largest size. A coupling is the size of eQVzz/h, for the isotope's tabulated quadrupole moment Q (Stone, IAEA, INDC(NDS)-0833, 2021). A site's number counts its element's sites in the structure's order.", "The gradient at Ni is less sure than the known error says. In our repeats of gradients over 0.3 × 10²¹ V/m² that passed our other checks, our DFT code's and VASP's sizes differed by over a quarter at 17 of 48 sites of Ni and 12 of 44 of Ir, against 4% of all others.", "The gradients are those of the magnetic state, whose order, uneven filling of the orbitals or slight distortion can give a site a gradient or an asymmetry that the structure's symmetry forbids. Where it makes a site's atoms differ, the largest is given. An NQR line leaves out the hyperfine field of that order, which would split it.", "Any hyperfine field from the 4f moments of Nd is left out.", "The remaining notes are on the crystal's structure and ground state.", "Nd is calculated as trivalent, with its 4f electrons held in the core, so their moment and levels are left out. Its PAW file is pslibrary's, regenerated with an added f projector that was set by agreement with VASP.", "In our tests on oxides of divalent Mn or Ni, the gap in r²SCAN with a U was mostly too narrow, by up to 1.8 eV.", "r²SCAN+U can choose the wrong magnetic order, or give one to a crystal that really has none."], "caution": "The crystal's structure or ground state is in some doubt; see the notes after the results.", "structure": {"cell": {"a": 3.832, "c": 12.301}, "sites": [["Nd", "4e", 0, 0, 0.3646], ["Ni", "2a", 0, 0, 0], ["O", "4c", 0, 0.5, 0], ["O", "4e", 0, 0, 0.1776]], "relaxed_in": "r²SCAN+U (U = 2.4 eV on Ni)", "starting_structure": "a calculated one from the Materials Project"}, "values": {"sites": {"Nd": {"Vzz_1e21_V_per_m2": null}, "Ni": {"Vzz_1e21_V_per_m2": 11.3, "asymmetry": 0.0, "isotope": "61Ni", "quadrupole_coupling_size_MHz": 44.4, "highest_NQR_line_MHz": 22.2}, "O1": {"Vzz_1e21_V_per_m2": 2.48, "asymmetry": 0.38, "Vzz_axis": "at right angles to c (towards a neighbouring Ni)", "isotope": "17O", "quadrupole_coupling_size_MHz": 1.53, "highest_NQR_line_MHz": 0.448}, "O2": {"Vzz_1e21_V_per_m2": -1.32, "asymmetry": 0.0, "Vzz_axis": "along c (along its bonds to Nd and Ni)", "isotope": "17O", "quadrupole_coupling_size_MHz": 0.818, "highest_NQR_line_MHz": 0.246}}}, "ground_state": {"method": "r²SCAN+U", "program": "our DFT code", "energy_above_hull_meV_per_atom": 46, "magnetic_order_without_4f_moments": "antiferromagnetic"}, "notes_on_the_results": {"notes": ["In 10²¹ V/m², Vzz comes out as −17.5 (asymmetry 0.00) at Nd. That isn't given as a value, since the 4f electrons are frozen as a round shell, which leaves out their own gradient.", "By Löwdin's projections, O1's p orbital along the axis of Vzz holds 1.69 electrons, and the two across it 1.71 each on average; O2's p orbital along the axis of Vzz holds 1.68 electrons, and the two across it 1.68 each on average. These counts move charge from anions to cations, so they compare only between sites with like neighbours, and to about 0.03 electron. In our tests an imbalance of under 0.2 electron followed the gradient poorly.", "The remaining notes are on the crystal's structure and ground state.", "Another structure of this formula, a measured one (COD 1006025) in space group Cmce, lies 17 meV per atom below the crystal."]}, "run_times": {"this_property": ["Our DFT code, r²SCAN+U single point with electric field gradients (14 atoms, 200 k-points, spin-polarised): 12 s on 16 vCPUs (AMD EPYC).", "Our DFT code, r²SCAN+U single point (14 atoms, 200 k-points, spin-polarised): 14 s on 16 vCPUs (AMD EPYC).", "Together these used 6.9 vCPU-minutes."]}}